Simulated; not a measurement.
{"formula": "MoRhPt4", "space_group": "C2/m", "property": "plasma frequency and Fermi velocity", "method": {"name": "r²SCAN", "program": "The DFT code and BoltzTraP2 26.3.1", "known_error": "In our tests on 28 metals, its plasma frequencies missed the measured ones by 13% in the median and were mostly too high, most of all in the magnets Fe and FeSn, at 1.7 and 2.6 times the measured."}, "notes": ["BoltzTraP2 interpolated the bands from 16422 irreducible k-points. The sums over the Fermi surface are at 300 K, without spin–orbit coupling. The plasma frequency is Drude's, unscreened. All electrons are taken to have one mean free path λ, which isn't calculated. Correlations that make electrons heavier are left out."], "structure": {"cell": {"a": 4.786, "b": 8.315, "c": 4.792, "beta": 109.93}, "sites": [["Mo", "2a", 0, 0, 0], ["Rh", "2d", 0, 0.5, 0.5], ["Pt", "4g", 0, 0.3356, 0], ["Pt", "4h", 0, 0.1626, 0.5]], "relaxed_in": "r²SCAN", "starting_structure": "a calculated one from the Alexandria database"}, "values": {"plasma_frequency_eV": 4.54, "rms_fermi_velocity_1e5_m_per_s": 3.12, "resistivity_times_mean_free_path_1e-16_ohm_m2": 8.16, "lowest_plasma_frequency_eV": 4.13, "highest_plasma_frequency_eV": 5.04, "resistivity_times_mean_free_path_along_best_axis_1e-16_ohm_m2": 7.02, "resistivity_times_mean_free_path_along_worst_axis_1e-16_ohm_m2": 9.41}, "ground_state": {"method": "r²SCAN", "program": "dft", "energy_above_hull_meV_per_atom": 43, "magnetic_order": "none"}, "notes_on_the_results": {"notes": ["The plasma frequency is 5.04 eV at 8° from the normal to the bc plane, 4.40 along b and 4.13 at 8° from c, with a root mean square of 4.54. On their own k-mesh, these sums have 1.21 states per eV and atom at the Fermi level.", "The resistivity times λ is 7.02 × 10⁻¹⁶ Ω m² at 7° from the normal to the bc plane, 8.41 along b and 9.41 at 7° from c, with a harmonic mean of 8.16."]}, "run_times": {"this_property": ["r²SCAN single point with band energies (6 atoms, 8×8×8 k-mesh, bands at 256 k-points): 33 s on 4 vCPUs (AMD EPYC).", "r²SCAN single point with band energies, 22 runs (6 atoms, 8×8×8 k-mesh): from 7 s (bands at 320 k-points) to 17 s (bands at 1,493 k-points) on 16 vCPUs (AMD EPYC), summing to 4.9 min.", "BoltzTraP2, band interpolation and Boltzmann transport, 3 runs (6 atoms, 7 bands): from 6 s (256 irreducible k-points) to 26 s (1,686 irreducible k-points) on 4 vCPUs (AMD EPYC), summing to 41 s.", "BoltzTraP2, band interpolation and Boltzmann transport, 2 runs (6 atoms, 7 bands): 68 s (4,906 irreducible k-points) and 36 min (16,422 irreducible k-points) on 32 vCPUs (AMD EPYC).", "Together these used 21 vCPU-hours."]}}